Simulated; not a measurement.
{"formula": "Mg3Al2Se6", "space_group": "R3", "property": "phonon spectrum", "method": {"name": "harmonic phonons by finite displacements in r²SCAN+rVV10", "program": "The DFT code for the forces and phonopy 4.13 for the dynamical matrices, with our own scripts for the force constants, their interpolation and the sums", "known_error": "In our tests of r²SCAN on insulators without moments, the highest optical frequency at Γ, without any longitudinal shift, was typically 1.3% from the measured one (91 crystals) and the entropy at 298 K 1.2% (62), with nine in ten within about 6 and 4%, but one soft polar mode was 30% too low. Those tests had phonopy's usual interpolation, and not this one, which hasn't been tested against measurement. It's least sure for the softest sound waves, which it can make too stiff or too soft, and so for the displacements, above all in layers, chains or molecules."}, "notes": ["The force constants are from frozen waves at 4 distinct wavevectors, on a superlattice that is at least 14 Å across.", "The LO–TO splitting is from Born charges and ε∞ found by perturbation theory with r²SCAN.", "The optical frequencies at Γ are without the shift of the longitudinal modes.", "The sums over the modes are given whether or not the crystal survives to each temperature, and leave out anharmonicity and thermal expansion.", "An instability between the calculated wavevectors could be missed, as could a weak one to a uniform strain.", "The Debye temperature is that of a Debye spectrum with the same mean frequency, and can lie far from the usual one, which rests on the sound waves.", "Wavevectors q are in the reciprocal axes of the conventional cell.", "The remaining notes are on the crystal's structure and ground state.", "The gap in r²SCAN+rVV10 is typically 20 to 30% too narrow, by our tests."], "values": {"has_imaginary_modes": false, "highest_frequency_cm-1": 393, "optical_frequencies_at_gamma_cm-1": [58, 58, 67, 74, 74, 91, 110, 110, 112, 125, 125, 173, 173, 189, 210, 260, 260, 261, 270, 270, 272, 326, 326, 330, 330, 341, 349, 361, 361, 365], "highest_longitudinal_frequency_at_gamma_cm-1": 393, "frequencies_at_zone_boundary_cm-1": {"q = (0, 0, 3/2)": [40, 40, 51, 51, 74, 84, 89, 89, 106, 106, 112, 118, 128, 128, 154, 163, 163, 205, 259, 259, 263, 272, 272, 309, 326, 326, 331, 331, 340, 351, 355, 355, 386], "q = (0, 1/2, 1)": [47, 58, 62, 64, 69, 77, 83, 87, 90, 101, 105, 110, 124, 143, 148, 159, 175, 191, 259, 260, 267, 270, 278, 284, 323, 328, 329, 344, 347, 352, 368, 371, 387], "q = (1/2, 0, 1/2)": [47, 51, 56, 63, 71, 74, 77, 81, 86, 97, 102, 112, 117, 133, 145, 178, 185, 194, 258, 259, 267, 268, 274, 285, 325, 326, 328, 343, 351, 355, 367, 380, 383]}, "dispersion_cm-1": {"(ζ, 0, 0)": {"ζ = 0": [0, 0, 0, 58, 58, 67, 74, 75, 91, 110, 110, 112, 125, 125, 173, 173, 189, 210, 260, 261, 264, 270, 272, 277, 326, 327, 330, 341, 349, 356, 361, 365, 386], "ζ = 3/4*": [43, 50, 57, 63, 70, 75, 81, 89, 92, 99, 108, 114, 124, 126, 151, 169, 174, 201, 258, 260, 266, 272, 275, 290, 325, 328, 330, 340, 346, 350, 364, 367, 385], "ζ = 3/2": [47, 58, 62, 64, 69, 77, 83, 87, 90, 101, 105, 110, 124, 143, 148, 159, 175, 191, 259, 260, 267, 270, 278, 284, 323, 328, 329, 344, 347, 352, 368, 371, 387]}, "(ζ, ζ, 0)": {"ζ = 0": [0, 0, 0, 58, 58, 67, 74, 75, 91, 110, 110, 112, 125, 125, 173, 173, 189, 210, 260, 261, 264, 270, 272, 277, 326, 327, 330, 341, 349, 356, 361, 365, 386], "ζ = 1/3*": [53, 56, 61, 64, 67, 70, 77, 82, 90, 95, 100, 110, 125, 143, 155, 161, 184, 189, 258, 260, 265, 268, 278, 284, 325, 327, 331, 344, 349, 354, 368, 375, 384], "ζ = 1/2": [47, 58, 62, 64, 69, 77, 83, 87, 90, 101, 105, 110, 124, 143, 148, 159, 175, 191, 259, 260, 267, 270, 278, 284, 323, 328, 329, 344, 347, 352, 368, 371, 387]}, "(0, 0, ζ)": {"ζ = 0": [0, 0, 0, 58, 58, 69, 74, 74, 91, 110, 110, 112, 125, 125, 173, 173, 189, 210, 260, 260, 264, 270, 270, 306, 326, 326, 330, 330, 343, 349, 361, 361, 393], "ζ = 3/4*": [25, 25, 55, 56, 56, 69, 73, 95, 102, 103, 111, 112, 125, 128, 158, 175, 176, 208, 259, 260, 264, 271, 271, 307, 325, 325, 330, 332, 342, 349, 355, 361, 390], "ζ = 3/2": [40, 40, 51, 51, 74, 84, 89, 89, 106, 106, 112, 118, 128, 128, 154, 163, 163, 205, 259, 259, 263, 272, 272, 309, 326, 326, 331, 331, 340, 351, 355, 355, 386]}}, "density_of_states": {"bin_width_cm-1": 20, "percent_of_modes": [0, 1, 7, 11, 10, 7, 5, 3, 5, 4, 1, 0, 4, 11, 3, 0, 10, 9, 6, 3]}, "mean_frequency_cm-1": 201, "mean_frequency_by_element_cm-1": {"Mg": 255, "Al": 306, "Se": 139}, "debye_temperature_of_the_mean_frequency_K": 386, "widest_gap_cm-1": 48, "branch_groups": [{"branches": 18, "range_cm-1": [0, 210], "kinetic_energy_percent": {"Se": 84, "Mg": 10}}, {"branches": 6, "range_cm-1": [258, 309], "kinetic_energy_percent": {"Mg": 73, "Se": 24}}, {"branches": 9, "range_cm-1": [323, 393], "kinetic_energy_percent": {"Al": 53, "Mg": 31, "Se": 17}}], "zero_point_energy_meV_per_atom": 37.4, "vibrational_free_energy_meV_per_atom": {"50 K": 37, "100 K": 33, "200 K": 14, "298 K": -14, "600 K": -143, "1000 K": -373}, "vibrational_entropy_J_per_K_mol_atoms": {"50 K": 4.3, "100 K": 11.5, "200 K": 23.5, "298 K": 32.1, "600 K": 48.7, "1000 K": 61.2}, "isochoric_heat_capacity_J_per_K_mol_atoms": {"50 K": 7.3, "100 K": 13.8, "200 K": 20.4, "298 K": 22.6, "600 K": 24.3, "1000 K": 24.7}, "isochoric_specific_heat_at_298_K_J_per_g_K": 0.414, "mean_on_site_force_constant_N_per_m": {"Mg": 105, "Al": 165, "Se": 125}, "rms_displacement_along_one_axis_at_298_K_Å": {"Mg": 0.125, "Al": 0.11, "Se": 0.116}, "rms_displacement_along_one_axis_at_0_K_Å": {"Mg": 0.061, "Al": 0.054, "Se": 0.047}, "rms_displacement_by_axis_at_298_K_Å": {"Mg": {"c": 0.129, "perpendicular to c": 0.123}, "Al": {"c": 0.106, "perpendicular to c": 0.112}, "Se": {"c": 0.113, "perpendicular to c": 0.118}}}, "structure": {"cell": {"a": 7.109, "c": 19.646}, "sites": [["Mg", "9b", 0.0048, 0.3133, 0], ["Al", "3a", 0, 0, 0.1686], ["Al", "3a", 0, 0, 0.5046], ["Se", "3a", 0, 0, 0.2907], ["Se", "3a", 0, 0, 0.6276], ["Se", "3a", 0, 0, 0.9449], ["Se", "9b", 0.0251, 0.3348, 0.1315]], "relaxed_in": "r²SCAN+rVV10", "starting_structure": "a calculated one, made by putting other elements into a structure from the Materials Project or the Crystallography Open Database and relaxing it with the learned potential PET-OMat"}, "ground_state": {"method": "r²SCAN+rVV10", "program": "dft", "energy_above_hull_meV_per_atom": 49, "magnetic_order": "none"}, "notes_on_the_results": {"notes": ["For the interpolation, each force constant, apart from the dipoles' part, which is summed by Ewald's method, is shared among its pair's periodic images, with weights that fall as the seventh power of their distance, and the shares are then adjusted to meet Born and Huang's conditions of rotational invariance and zero stress. That leaves the modes at the superlattice's own wavevectors as they were calculated.", "The zone's boundary is listed only where a wave doubles the cell. The softest mode there has 80% of its kinetic energy on Se and 11% on Mg, and moves the atoms mostly perpendicular to c.", "The dispersion's lines are in the reciprocal axes of the conventional cell, and run from Γ up to the wave that doubles the primitive cell. A point with * is interpolated, which is least sure for the lowest branches, and can make a real mode imaginary, or an imaginary one real. At ζ = 0 the longitudinal modes have their shift for that direction."]}, "run_times": {"this_property": ["r²SCAN+rVV10 single point, 23 runs (11 atoms, 4×4×4 k-mesh): 18 to 33 s each on 4 vCPUs (AMD EPYC), summing to 10 min.", "r²SCAN+rVV10 single point, 77 runs (22 atoms, 32 k-points): 12 to 24 s each on 16 vCPUs, summing to 23 min.", "r²SCAN DFPT permittivity and Born charges with their ground state (11 atoms, 4×4×4 k-mesh, further k-points of its own for the field's response): 78 s on 4 vCPUs (Intel Xeon 6975P-C).", "phonopy, phonon spectrum and thermal properties from given force constants (11 atoms): 4 s on 4 vCPUs (AMD EPYC).", "phonopy, phonon spectrum and thermal properties from given force constants (11 atoms): 20 s on 1 vCPU (Intel Xeon).", "phonopy, phonon density of states from given force constants (11 atoms): 8 s on 1 vCPU (Intel Xeon).", "phonopy, phonon dispersion from given force constants (11 atoms): 1 s on 1 vCPU (Intel Xeon).", "Together these used 7.0 vCPU-hours."]}}